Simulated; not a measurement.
{"formula": "Mg2CuIn", "space_group": "I4/mmm", "property": "relaxed structure and formation energy", "method": {"name": "r²SCAN", "program": "dft", "known_error": "On alloys and other crystals with few anions or none in our tests, it missed measured formation enthalpies by 0.05 eV per atom and volumes by 1.5% on average. Its competing phases and elements may have used any of our builds. Put on one zero, their energies agreed within 0.13 meV per atom in nine of ten, but about one magnetic run in fifty ended in another state."}, "notes": ["A learned potential took the relaxation's first steps, and DFT finished it. No distortion of lower symmetry was looked for, except any that an order of spins or orbitals brings, so the crystal may be unstable against one.", "The hull is built from a list of measured and predicted phases of these elements, in the same method. Most of those were relaxed by a learned potential and then loosely by DFT, which in a few left the potential's cell as it was.", "In our tests the cohesive energies of 22 transition metals missed by 0.4 eV per atom on average, and a compound carries its elements' errors in proportion.", "The states at the Fermi level are averaged over about 0.1 eV.", "The formation energy is relative to hcp Mg, fcc Cu and tetragonal In.", "Our list of phases has no other structure of this formula, so none was compared."], "structure": {"cell": {"a": 4.29, "c": 8.126}, "sites": [["Mg", "4d", 0, 0.5, 0.25], ["Cu", "2a", 0, 0, 0], ["In", "2b", 0, 0, 0.5]], "relaxed_in": "r²SCAN", "before_relaxation": {"source": "a calculated one from the Alexandria database", "space_group": "I4/mmm", "cell": {"a": 4.35, "c": 8.13}, "sites": [["Mg", "4d", 0, 0.5, 0.25], ["Cu", "2a", 0, 0, 0], ["In", "2b", 0, 0, 0.5]]}}, "values": {"formation_energy_eV_per_atom": -0.035, "energy_above_hull_meV_per_atom": 97, "cohesive_energy_eV_per_atom": 2.46, "band_gap_eV": 0.0, "states_at_fermi_level_per_eV_per_atom": 0.29, "unenhanced_sommerfeld_coefficient_mJ_per_K2_per_mol_of_atoms": 0.69, "density_g_per_cm3": 5.04, "volume_Å3_per_atom": 18.69, "magnetic_order": "none", "dimensions_of_bonding": 3, "is_polar": false, "nearest_neighbours_Å": {"Mg–Cu": 2.95, "Mg–In": 2.95}, "neighbours": {"Mg": "4 Cu at 2.95 Å, 4 In at 2.95 Å and 4 Mg at 3.03 Å [cuboctahedron]", "Cu": "8 Mg at 2.95 Å and 4 In at 3.03 Å [cuboctahedron]", "In": "8 Mg at 2.95 Å and 4 Cu at 3.03 Å [cuboctahedron]"}, "lowest_mixture_of_other_formulas": [{"formula": "Mg2In", "space_group": "P-62m", "share_of_atoms": 0.5, "formation_energy_eV_per_atom": -0.13, "structure_is_from": "the Materials Project"}, {"formula": "Mg2Cu3In", "space_group": "P6_3/mmc", "share_of_atoms": 0.5, "formation_energy_eV_per_atom": -0.133, "structure_is_by_analogy": true}], "energy_above_that_mixture_meV_per_atom": 97}, "notes_on_the_results": {"notes": ["No lower state came from starting with parallel or opposed spins."]}, "run_times": {"relaxation_and_ground_state": ["The learned potential PET-MAD, first guess at the structure, which DFT may not use (4 atoms): 9 s on 4 vCPUs (Intel Xeon).", "r²SCAN single point, 7 runs: from 5 s (4 atoms, 8×8×8 k-mesh, light settings) to 23 s (8 atoms, 216 k-points, spin-polarised, light settings) on 4 vCPUs (Intel Xeon), summing to 84 s.", "r²SCAN single point (8 atoms, 256 k-points, spin-polarised, light settings): 5 s on 16 vCPUs (Intel Xeon).", "r²SCAN relaxation (4 atoms, 600 k-points, 4 steps): 10 s on 4 vCPUs (Intel Xeon).", "r²SCAN relaxation (4 atoms, 15×15×15 k-mesh, 6 steps): 7 s on 16 vCPUs (AMD EPYC).", "r²SCAN single point with band energies (4 atoms, 600 k-points, bands at 307 k-points): 19 s on 4 vCPUs (Intel Xeon).", "Together these used 11 vCPU-minutes."]}}